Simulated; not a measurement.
{"formula": "Sc2Ni9Cu", "space_group": "P4/mmm", "property": "Bader charges", "method": {"name": "r²SCAN, with Bader's analysis of the density", "program": "our DFT code", "known_error": "In our tests on over 100 crystals, our DFT code's and VASP's mean charges of an element differed by 0.01 e in the median, and by about 0.3 e at most, in perchlorates, where our DFT code's match a calculation with all the electrons."}, "notes": ["Sites are numbered by element in the order of the structure's list, and are given only where an element's atoms differ by 0.05 e or more.", "A Bader charge is not an oxidation state: in a salt it's usually smaller, and in an alloy it also counts how the atoms share the space.", "Our own script averages the atoms' charges, and gives any maximum of the density on a bond between two like atoms of a non-metal or metalloid to those atoms.", "Electrons between the atoms, as in an electride, count as an atom's unless the density has a maximum there.", "The remaining notes are on the crystal's structure and ground state.", "r²SCAN can give a metal moments that are too large, or that the real one lacks, and can choose the wrong order."], "structure": {"cell": {"a": 3.632, "c": 10.775}, "sites": [["Sc", "2g", 0, 0, 0.3273], ["Ni", "1c", 0.5, 0.5, 0], ["Ni", "2e", 0, 0.5, 0.5], ["Ni", "2h", 0.5, 0.5, 0.3288], ["Ni", "4i", 0, 0.5, 0.1543], ["Cu", "1a", 0, 0, 0]], "relaxed_in": "r²SCAN", "starting_structure": "a calculated one from the Alexandria database"}, "values": {"mean_charges_e": {"Sc": 1.5, "Ni": -0.34, "Cu": 0.02}, "charges_of_unlike_sites_e": {"Ni1": -0.03, "Ni2": -0.49, "Ni3": -0.5, "Ni4": -0.25}, "mean_basin_volumes_Å3": {"Sc": 9.2, "Ni": 12.6, "Cu": 10.8}}, "ground_state": {"method": "r²SCAN", "program": "our DFT code", "energy_above_hull_meV_per_atom": 67, "magnetic_order": "ferromagnetic"}, "run_times": {"this_property": ["Our DFT code, r²SCAN single point with Bader charges (12 atoms, 588 k-points, spin-polarised): 39 s on 16 vCPUs (AMD EPYC)."]}}